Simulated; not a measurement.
{"formula": "Sr2PdZn3Ge4", "space_group": "P-4m2", "property": "orbital make-up of the electronic states", "method": {"name": "r²SCAN, with Löwdin's projections of the states", "program": "our DFT code", "known_error": "In our tests on 61 crystals, our DFT code and VASP agreed within 0.05 eV on a centre and 1 point on a share nine times in ten, but another choice of orbitals often changes a share by 10 to 60% of itself, and typically moves a centre by 0.1 eV, or by 0.3 for an early metal's d and 0.7 for a metal's p."}, "notes": ["Our DFT code projects the states on free atoms' orbitals, made orthogonal by Löwdin's method, and our own script averages over energy, so counts and shares are approximate.", "A shell's centre is the mean energy of the middle 80% of its filled states, over all its element's atoms, and its marks are the means around their 10% and 90% points. Its count includes its share of the bonds, so a formally empty shell has one too.", "In our tests against measurement (in arXiv:1505.05245 and arXiv:2007.11150), r²SCAN put the d states of Zn and Cd 1.6 to 3.2 eV too high.", "Energies are from the Fermi level, and states are counted down to −12 eV, or −17 for Zn 3d, Ge 4s and Ge 4p. A shell may have gaps between its marks, so its centre is a mean and needn't be a level. Weight in a distant band can pull a mark far out, and the centre too.", "Densities of states are of both spins, and are converged to about 5%, except beside narrow peaks and in dips. Those at the Fermi level are averaged over about 0.1 eV, so beside a steep edge they take in its tail.", "The rest of the states lies in shells that aren't named, such as most elements' outer s, or in no orbital, as between the atoms. Most metals' empty p shells aren't projected on, so their neighbours' counts and shares take in part of that weight.", "The empty d shell of Sr is projected on for the shares, and not for the counts.", "The d shell of Sr is wide enough to take in part of the neighbours' states, so its weight at the Fermi level can be too high."], "values": {"filled_shells": {"Pd 4d": {"electrons_per_atom": 9.4, "centre_eV": -3.17, "lower_mark_eV": -4.4, "upper_mark_eV": -1.5}, "Zn 3d": {"electrons_per_atom": 9.9, "centre_eV": -7.62, "lower_mark_eV": -7.9, "upper_mark_eV": -7.2}, "Ge 4s": {"electrons_per_atom": 1.7, "centre_eV": -8.46, "lower_mark_eV": -10.6, "upper_mark_eV": -3.0}, "Ge 4p": {"electrons_per_atom": 3.6, "centre_eV": -2.8, "lower_mark_eV": -6.4, "upper_mark_eV": -0.6}}, "states_at_the_fermi_level_per_eV_per_atom": 0.32, "mean_states_per_eV_per_atom_in_ranges_from_the_fermi_level": {"−1.5 to 0 eV": 0.42, "−0.3 to 0 eV": 0.41, "0 to 0.3 eV": 0.29, "0 to 1.5 eV": 0.23}, "shares_at_the_fermi_level_percent": {"Ge 4p": 54, "Sr 4d": 18, "Pd 4d": 11, "Ge 4s": 6, "Zn 3d": 1, "the rest": 10}, "states_at_the_fermi_level_per_eV_per_atom_of_its_element": {"Sr 4d": 0.29, "Pd 4d": 0.34, "Zn 3d": 0.015, "Ge 4s": 0.044, "Ge 4p": 0.43}}, "structure": {"cell": {"a": 4.39, "c": 10.441}, "sites": [["Sr", "2g", 0, 0.5, 0.2479], ["Pd", "1a", 0, 0, 0], ["Zn", "1b", 0.5, 0.5, 0], ["Zn", "2g", 0, 0.5, 0.6328], ["Ge", "1c", 0.5, 0.5, 0.5], ["Ge", "1d", 0, 0, 0.5], ["Ge", "2g", 0, 0.5, 0.8731]], "relaxed_in": "r²SCAN", "starting_structure": "a calculated one from the Alexandria database"}, "ground_state": {"method": "r²SCAN", "program": "our DFT code", "energy_above_hull_meV_per_atom": 35, "magnetic_order": "none"}, "notes_on_the_results": {"notes": ["Within 1.5 eV of the Fermi level the density of states, per eV and atom and averaged over about 0.1 eV, is highest (0.53) at −0.85 eV. Within 1.5 eV of the Fermi level it is lowest (0.16) at +1.35 eV."]}, "run_times": {"this_property": ["Our DFT code, r²SCAN single point with density of states, 2 runs (10 atoms, 256 k-points, 1,575-point k-mesh for the density of states): 29 to 35 s each on 16 vCPUs (AMD EPYC).", "Of these, the runs added for the analysis of the shells (methods run: r²SCAN) used 9.3 vCPU-minutes.", "Of these, the runs added for the analysis of the Fermi level (methods run: r²SCAN) used 7.7 vCPU-minutes.", "A calculation may also rest on runs that weren't added for it."]}}